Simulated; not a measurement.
{"material": "amorphous Si₆₀B₂₃Al₁₇ oxynitride with 35% N", "family": "silicate glasses and oxynitrides", "design": {"base": "Si", "second": "Al", "second_percent": 17, "third": "B", "third_percent": 23, "fourth": null, "fourth_percent": 0, "nitrogen": 35}, "nominal_atomic_percent": {"Al": 6.71, "B": 9.08, "N": 21.18, "O": 39.33, "Si": 23.7}, "method": "One cell of this glass, which learned potentials quenched from the melt and DFT then relaxed. One cell's values scatter about the glass's. Springs kept the hot anions from pairing. So fast a quench leaves more disorder than a real glass has, and the composition may really crystallise or unmix. VASP then calculated the cells in r²SCAN+rVV10 at one k-point, without spin. A cell counts as relaxed if no force is over 0.15 eV/Å. A learned potential proposes how the ions follow a strain or a field, and directions in which it slides are pinned. That can leave one cell's modulus a fifth too high. The moduli are Voigt's averages, an upper bound. Neighbours are counted within 1.32 times the cation's usual distance to its three nearest anions, and their means are over the cations. The mean bond length averages each kind of bond's median. The formation energy is from the elements' crystals and molecules, whose runs had their own cutoff and k-meshes, with no correction. The electrons' responses are plain r²SCAN's. The spectrum is of independent electrons on a finer mesh, with the empty bands raised by HSE06's shift. Tauc's line is fitted where α is 30,000 to 200,000 per cm, and no gap is given where it ends well below the cells' lowest transitions. The index is at 633 nm, from ε∞ in a finite field, with that spectrum's dispersion.", "check_against_measurements": {"summary": "Against measurements on dense films and bulk glasses of oxides and oxynitrides, this method's mean error, and its root-mean-square error in a change, were: density 1% low and 5% (45 cases); Young's modulus 18% low and 21% (29 cases); index 1% high and 3% (34 cases); dielectric constant κ 3% low and 37% (76 cases); Tauc gap 13% low and 23% (31 cases, and 1 with no value). Over amorphous materials of all sorts, they were 1% high and 2% for 50 bond lengths, and 1% high and 13% for 53 coordination numbers. No formation energy or thermal conductivity was compared.", "properties": {"density": {"bar": "met", "least_change_taken_as_resolved": "12%"}, "Young's modulus": {"bar": "missed, with an error in a change of 21% (23% among films), against a bar of 11% and 64% for predicting no change", "least_change_taken_as_resolved": "26%"}, "refractive index": {"bar": "missed, with an error in a change of 4.1% among films, against a bar of 3.5% and 19% for predicting no change", "least_change_taken_as_resolved": "7%"}, "dielectric constant κ": {"bar": "missed, with an error in a change of 37% (45% among films), against a bar of 15% and 90% for predicting no change", "least_change_taken_as_resolved": "57%"}, "Tauc gap": {"bar": "missed, with an error in a change of 23%, against a bar of 9% and 39% for predicting no change", "least_change_taken_as_resolved": "26%"}, "mean bond length": {"bar": "missed, with an error in a change of 2.7% among films, against a bar of 2% and 22% for predicting no change", "least_change_taken_as_resolved": "4%"}, "mean coordination number": {"bar": "missed, with an error in a change of 13% (15% among films), against a bar of 10% and 69% for predicting no change", "least_change_taken_as_resolved": "17%"}}}, "caution": "Some of these results are doubtful; see the notes after them.", "atoms_in_the_cell": {"Al": 7, "B": 9, "N": 20, "O": 38, "Si": 22}, "density_g_per_cm3": 2.664, "youngs_modulus_gpa": 125.992, "mean_coordination": 3.763, "mean_bond_length_angstrom": 1.651, "formation_energy_ev_per_atom": -2.186, "bulk_modulus_gpa": 92.857, "shear_modulus_gpa": 49.453, "failures": [], "structure_from_the_learned_potential": {"cubic_cell_side_angstrom": 10.389, "positions_angstrom": {"Al": [[0.192, 10.175, 3.261], [3.662, 9.417, 9.033], [10.256, 5.173, 3.481], [7.35, 6.117, 5.52], [3.429, 6.305, 9.285], [5.422, 5.908, 3.089], [2.118, 3.031, 9.284]], "B": [[9.56, 2.449, 3.121], [4.248, 1.962, 2.297], [10.127, 7.327, 5.466], [1.514, 8.305, 7.426], [1.517, 7.71, 4.129], [3.232, 3.195, 4.2], [0.063, 2.24, 7.385], [2.146, 4.328, 6.067], [10.157, 0.968, 1.292]], "N": [[9.767, 3.44, 4.118], [4.945, 5.29, 9.228], [1.226, 1.995, 7.99], [8.279, 2.005, 2.57], [7.14, 2.458, 4.913], [3.074, 2.533, 2.948], [0.34, 1.798, 2.463], [8.698, 7.418, 5.705], [2.284, 9.524, 7.682], [6.05, 6.307, 6.873], [8.394, 6.332, 0.151], [1.692, 7.205, 8.473], [9.407, 2.13, 6.55], [2.497, 6.629, 0.572], [5.636, 3.5, 7.033], [0.421, 6.727, 4.336], [5.186, 0.095, 9.454], [5.638, 7.62, 3.759], [8.851, 7.439, 8.403], [6.18, 5.226, 1.549]], "O": [[9.109, 9.86, 7.039], [4.415, 3.09, 4.863], [6.788, 10.302, 3.597], [3.794, 2.385, 8.896], [8.733, 5.491, 2.665], [0.629, 8.052, 6.396], [7.02, 1.078, 0.509], [3.064, 3.896, 6.96], [3.68, 4.301, 0.869], [1.282, 8.929, 3.59], [6.142, 5.016, 4.524], [0.021, 8.105, 0.144], [2.508, 9.175, 10.315], [1.703, 2.569, 0.459], [0.995, 0.525, 5.815], [5.75, 3.016, 10.288], [4.512, 8.506, 6.14], [2.129, 4.782, 9.034], [6.784, 8.805, 7.314], [10.05, 10.079, 1.613], [4.473, 7.849, 8.613], [7.811, 9.125, 10.19], [8.256, 4.662, 5.974], [9.554, 1.573, 0.224], [8.234, 3.759, 0.596], [10.028, 5.046, 8.621], [3.525, 1.323, 6.648], [7.489, 4.751, 8.505], [2.175, 3.882, 4.779], [1.181, 5.159, 6.553], [4.248, 9.635, 3.678], [1.355, 4.54, 2.23], [5.81, 9.214, 1.417], [4.051, 1.429, 1.054], [3.692, 5.651, 2.979], [9.343, 0.173, 4.438], [2.795, 7.446, 4.572], [5.509, 2.026, 2.811]], "Si": [[5.723, 9.203, 3.034], [8.615, 5.805, 8.922], [1.583, 7.872, 10.257], [4.192, 8.249, 4.578], [2.783, 5.415, 1.691], [6.923, 1.532, 3.483], [8.175, 2.174, 0.874], [6.474, 9.971, 0.138], [8.358, 8.388, 7.087], [4.867, 1.669, 10.065], [2.064, 0.66, 7.026], [9.74, 0.456, 5.945], [1.057, 5.608, 8.125], [5.474, 7.837, 7.255], [5.226, 4.51, 0.325], [1.648, 2.836, 2.016], [5.984, 4.981, 7.933], [8.647, 3.241, 5.373], [7.888, 5.217, 1.326], [4.13, 2.727, 7.235], [5.902, 3.562, 5.308], [8.862, 7.905, 10.064]]}}, "structure_relaxed_by_dft": {"cubic_cell_side_angstrom": 10.377, "positions_angstrom": {"Al": [[0.168, 10.178, 3.27], [3.65, 9.414, 9.014], [10.253, 5.142, 3.491], [7.354, 6.099, 5.525], [3.426, 6.301, 9.294], [5.414, 5.9, 3.093], [2.136, 3.036, 9.273]], "B": [[9.554, 2.429, 3.113], [4.252, 1.955, 2.295], [10.107, 7.311, 5.458], [1.505, 8.309, 7.428], [1.499, 7.693, 4.127], [3.233, 3.189, 4.195], [0.049, 2.258, 7.418], [2.148, 4.335, 6.062], [10.14, 0.942, 1.273]], "N": [[9.767, 3.407, 4.12], [4.941, 5.295, 9.221], [1.228, 1.996, 7.988], [8.272, 2.002, 2.545], [7.144, 2.452, 4.907], [3.078, 2.52, 2.948], [0.345, 1.773, 2.451], [8.674, 7.416, 5.695], [2.274, 9.529, 7.675], [6.039, 6.307, 6.857], [8.398, 6.313, 0.161], [1.684, 7.21, 8.484], [9.378, 2.126, 6.581], [2.5, 6.626, 0.599], [5.636, 3.508, 7.019], [0.413, 6.706, 4.331], [5.177, 0.098, 9.415], [5.604, 7.626, 3.724], [8.846, 7.42, 8.402], [6.177, 5.218, 1.551]], "O": [[9.115, 9.841, 7.045], [4.415, 3.088, 4.867], [6.778, 10.288, 3.562], [3.797, 2.38, 8.878], [8.726, 5.459, 2.68], [0.63, 8.032, 6.391], [7.005, 1.08, 0.46], [3.063, 3.898, 6.961], [3.673, 4.293, 0.863], [1.239, 8.916, 3.601], [6.157, 5.016, 4.518], [0.024, 8.098, 0.158], [2.512, 9.176, 10.312], [1.71, 2.555, 0.451], [0.992, 0.533, 5.795], [5.749, 3.021, 10.264], [4.515, 8.519, 6.117], [2.138, 4.789, 9.041], [6.778, 8.804, 7.323], [9.991, 10.05, 1.626], [4.455, 7.841, 8.591], [7.8, 9.101, 10.181], [8.263, 4.654, 5.978], [9.542, 1.558, 0.201], [8.227, 3.753, 0.58], [10.023, 5.011, 8.613], [3.521, 1.326, 6.625], [7.477, 4.745, 8.503], [2.173, 3.88, 4.777], [1.192, 5.174, 6.559], [4.23, 9.656, 3.657], [1.352, 4.518, 2.229], [5.787, 9.207, 1.388], [4.068, 1.419, 1.049], [3.693, 5.595, 3.001], [9.311, 0.224, 4.442], [2.79, 7.447, 4.56], [5.518, 2.04, 2.797]], "Si": [[5.699, 9.202, 3.004], [8.616, 5.782, 8.92], [1.589, 7.869, 10.269], [4.178, 8.264, 4.557], [2.781, 5.4, 1.705], [6.925, 1.533, 3.47], [8.165, 2.164, 0.853], [6.46, 9.955, 0.107], [8.351, 8.375, 7.087], [4.877, 1.666, 10.043], [2.058, 0.671, 7.011], [9.723, 0.473, 5.954], [1.059, 5.615, 8.133], [5.465, 7.837, 7.236], [5.221, 4.511, 0.323], [1.656, 2.809, 2.011], [5.974, 4.985, 7.925], [8.651, 3.226, 5.379], [7.883, 5.2, 1.335], [4.137, 2.727, 7.213], [5.908, 3.557, 5.296], [8.857, 7.885, 10.062]]}}, "notes_on_the_results": {"known_limit": "Over the 6 cells of amorphous Si₆₀B₂₃Al₁₇ oxynitride with 35% N, 8 of the 54 B atoms have only two neighbours. The learned potential's fast quench often leaves such atoms, so boron's coordination here, and the properties that depend on it, needn't be a real glass's."}, "run_times": ["melt and quench on the learned potential PET-MAD-S 1.6 (with VASP's single points, to correct its pressure), 6 runs (96 to 104 atoms): 4,041 to 5,951 s each on 4 vCPUs (AMD EPYC).", "r²SCAN+rVV10 relaxation in VASP, 6 runs (96 to 104 atoms): 115 to 322 s each on 16 vCPUs (AMD EPYC, Intel Xeon).", "r²SCAN response to a field in VASP, 4 runs (96 to 101 atoms): 503 to 702 s each on 16 vCPUs (AMD EPYC).", "r²SCAN+rVV10 force constants in VASP, 4 runs (96 to 101 atoms): 294 to 602 s each on 16 vCPUs (AMD EPYC, Intel Xeon).", "r²SCAN+rVV10 elastic constants in VASP, 6 runs (96 to 104 atoms): 373 to 671 s each on 16 vCPUs (AMD EPYC, Intel Xeon).", "HSE06 levels in VASP, 4 runs (96 to 101 atoms): 61 to 114 s each on 16 vCPUs (AMD EPYC, Intel Xeon).", "r²SCAN optical spectrum in VASP, 4 runs (96 to 101 atoms): 239 to 571 s each on 16 vCPUs (AMD EPYC, Intel Xeon)."]}